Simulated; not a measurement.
{"formula": "InSb2Se4Br", "space_group": "C2/m", "property": "the band gap in LAK, TASK, mTASK or HLE17, semilocal stand-ins for a hybrid", "method": {"name": "a meta-GGA made for gaps, starting from the crystal as relaxed in r²SCAN+rVV10", "program": "VASP 6.6.1", "settings": {"functional": "TASK"}, "run_in": "TASK", "in_general": "Each meta-GGA is self-consistent on the ground state's structure and magnetic order, without spin–orbit coupling. In our tests against measured gaps, mean errors for s–p semiconductors and wide-gap insulators were: TASK +0.1 and −0.5 eV, mTASK +0.4 and +0.5, LAK −0.2 and −2.4, HLE17 −0.3 and −1.7, and r²SCAN −0.6 and −2.5. All were low for oxides with empty d shells, and TASK averaged −0.7 in oxides and fluorides. VASP gives the levels, and our own scripts find the band edges. Any check in GPAW calls Libxc through a wrapper of our own for LAK and HLE17, and makes some of its PAW files afresh."}, "values": {"band_gap_in_TASK_in_eV": 1.76, "excess_of_the_least_direct_gap_over_the_band_gap_in_TASK_in_eV": 0.07}, "structure": {"cell": {"a": 20.929, "b": 4.005, "c": 12.056, "beta": 118.65}, "sites": [["In", "4i", 0.1636, 0, 0.4394], ["Sb", "4i", 0.2038, 0, 0.0933], ["Sb", "4i", 0.4523, 0, 0.2222], ["Se", "4i", 0.0381, 0, 0.2162], ["Se", "4i", 0.1798, 0, 0.8594], ["Se", "4i", 0.2877, 0, 0.6556], ["Se", "4i", 0.4015, 0, 0.9768], ["Br", "4i", 0.395, 0, 0.4669]], "relaxed_in": "r²SCAN+rVV10", "starting_structure": "a measured one from the Crystallography Open Database"}, "notes_on_the_results": {"notes": ["Band gap in TASK, by VASP, on the structure that r²SCAN+rVV10 gave: 1.76 eV, indirect, from a point near k = (0.53, 0, 0.02) to a point near k = (0.67, 0, −0.5). At their nearest, the two edges' k-points lie 0.29 Å⁻¹ apart. The least direct gap is 1.82 eV, at a point near k = (0.53, 0, 0.02). Here k is in the reciprocal axes of the conventional cell.", "Band gap in r²SCAN+rVV10 itself, by our DFT code in the ground state: 1.27 eV, indirect, from a point near k = (0.52, 0, 0.04) to a point near k = (0.67, 0, −0.5)."]}, "run_times": {"this_calculation": ["VASP, TASK ground state and band-edge search (16 atoms, 24 k-points): 14 min on 16 vCPUs (AMD EPYC)."]}}